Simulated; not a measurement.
{"formula": "CaAuIn6", "space_group": "P4/mmm", "property": "plasma frequency and Fermi velocity", "method": {"name": "r²SCAN", "program": "The DFT code and BoltzTraP2 26.3.1", "known_error": "In our tests on 28 metals, its plasma frequencies missed the measured ones by 13% in the median and were mostly too high, most of all in the magnets Fe and FeSn, at 1.7 and 2.6 times the measured."}, "notes": ["BoltzTraP2 interpolated the bands from 4200 irreducible k-points. The sums over the Fermi surface are at 300 K, without spin–orbit coupling. The plasma frequency is Drude's, unscreened. All electrons are taken to have one mean free path λ, which isn't calculated. Correlations that make electrons heavier are left out."], "structure": {"cell": {"a": 4.706, "c": 9.501}, "sites": [["Ca", "1a", 0, 0, 0], ["Au", "1b", 0, 0, 0.5], ["In", "2h", 0.5, 0.5, 0.1447], ["In", "4i", 0, 0.5, 0.33]], "relaxed_in": "r²SCAN", "starting_structure": "a calculated one from the Alexandria database"}, "values": {"plasma_frequency_eV": 5.02, "rms_fermi_velocity_1e5_m_per_s": 9.2, "resistivity_times_mean_free_path_1e-16_ohm_m2": 19.2, "lowest_plasma_frequency_eV": 4.39, "highest_plasma_frequency_eV": 5.31, "resistivity_times_mean_free_path_along_best_axis_1e-16_ohm_m2": 17.7, "resistivity_times_mean_free_path_along_worst_axis_1e-16_ohm_m2": 23.4}, "ground_state": {"method": "r²SCAN", "program": "dft", "energy_above_hull_meV_per_atom": 52, "magnetic_order": "none"}, "notes_on_the_results": {"notes": ["The plasma frequency is 5.31 eV in the ab plane and 4.39 along c, with a root mean square of 5.02. On their own k-mesh, these sums have 0.30 states per eV and atom at the Fermi level.", "The resistivity times λ is 17.7 × 10⁻¹⁶ Ω m² in the ab plane and 23.4 along c, with a harmonic mean of 19.2."]}, "run_times": {"this_property": ["r²SCAN single point with band energies, 2 runs (8 atoms, 196 k-points): 18 s (bands at 50 k-points) and 27 s (bands at 105 k-points) on 4 vCPUs.", "r²SCAN single point with band energies, 10 runs (8 atoms, 196 k-points): from 12 s (bands at 252 k-points) to 55 s (bands at 2,100 k-points) on 16 vCPUs (AMD EPYC), summing to 3.8 min.", "BoltzTraP2, band interpolation and Boltzmann transport, 5 runs (8 atoms, 5 bands): from 9 s (50 irreducible k-points) to 30 s (1,575 irreducible k-points) on 4 vCPUs (Intel Xeon), summing to 73 s.", "BoltzTraP2, band interpolation and Boltzmann transport (8 atoms, 5 bands, 4,200 irreducible k-points): 85 s on 32 vCPUs (AMD EPYC).", "Together these used 1.9 vCPU-hours."]}}